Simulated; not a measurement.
{"formula": "Na2(UO2)3(P2O7)2", "space_group": "P-1", "property": "electric field gradients and quadrupole couplings", "method": {"name": "r²SCAN", "program": "dft", "known_error": "In our tests on 74 crystals, 83 quadrupole couplings of various elements lay typically 10% from the measured ones, and within 25% four times in five, though small ones can be far off."}, "notes": ["The gradients are for atoms at rest. Vzz is the tensor's principal value of largest size. A coupling is the size of eQVzz/h, for the isotope's tabulated quadrupole moment Q (Stone, IAEA, INDC(NDS)-0833, 2021). A site's number counts its element's sites in the structure's order. The gradients are calculated with harder PAW data than usual, which can change the gradients at elements other than U by about a tenth.", "Spin–orbit coupling is left out, which can move the gradients at and beside U. In our tests it moved some heavy elements' by next to nothing, and Bi's in Bi₂Se₃ by over half.", "The remaining notes are on the crystal's structure and ground state.", "Where empty 5f levels set the gap, that in r²SCAN can be far narrower than a hybrid functional's, and we haven't tested it against measurement.", "With spin–orbit coupling a gap in r²SCAN is usually too narrow, so it needn't be nearer the real one than the gap without."], "caution": "Some of these results are doubtful; see the notes after them.", "structure": {"cell": {"a": 5.343, "b": 6.745, "c": 12.655, "alpha": 92.26, "beta": 99.04, "gamma": 109}, "sites": [["Na", "2i", 0.4276, 0.454, 0.1664], ["U", "1a", 0, 0, 0], ["U", "2i", 0.1352, 0.6709, 0.3741], ["P", "2i", 0.0096, 0.1849, 0.3546], ["P", "2i", 0.4667, 0.0464, 0.8128], ["O", "2i", -0.0005, 0.688, 0.5439], ["O", "2i", 0.0239, 0.2683, 0.0267], ["O", "2i", 0.1115, 0.004, 0.3724], ["O", "2i", 0.1595, 0.348, 0.2872], ["O", "2i", 0.1999, 0.4186, 0.7005], ["O", "2i", 0.275, 0.1065, 0.8747], ["O", "2i", 0.3011, 0.9083, 0.7042], ["O", "2i", 0.3268, 0.7607, 0.2177], ["O", "2i", 0.3961, 0.0919, 0.1249], ["O", "2i", 0.4665, 0.7497, 0.4465]], "relaxed_in": "r²SCAN", "starting_structure": "a guess, made by putting other elements into another crystal's structure, and relaxing or resizing it with learned potentials"}, "values": {"sites": {"Na": {"Vzz_1e21_V_per_m2": 0.52, "asymmetry": 0.9, "isotope": "23Na", "quadrupole_coupling_size_MHz": 1.31, "highest_NQR_line_MHz": 0.738}, "U1": {"Vzz_1e21_V_per_m2": 96.0, "asymmetry": 0.29, "Vzz_axis": "towards a neighbouring O"}, "U2": {"Vzz_1e21_V_per_m2": 93.0, "asymmetry": 0.19, "Vzz_axis": "towards a neighbouring O"}, "P1": {"Vzz_1e21_V_per_m2": 5.73, "asymmetry": 0.58}, "P2": {"Vzz_1e21_V_per_m2": 4.56, "asymmetry": 0.35}, "O1": {"Vzz_1e21_V_per_m2": 8.58, "asymmetry": 0.58, "isotope": "17O", "quadrupole_coupling_size_MHz": 5.31, "highest_NQR_line_MHz": 1.51}, "O2": {"Vzz_1e21_V_per_m2": 0.55, "asymmetry": 0.99, "isotope": "17O", "quadrupole_coupling_size_MHz": 0.338, "highest_NQR_line_MHz": 0.09}, "O3": {"Vzz_1e21_V_per_m2": 9.07, "asymmetry": 0.33, "isotope": "17O", "quadrupole_coupling_size_MHz": 5.61, "highest_NQR_line_MHz": 1.65}, "O4": {"Vzz_1e21_V_per_m2": 7.59, "asymmetry": 0.5, "isotope": "17O", "quadrupole_coupling_size_MHz": 4.7, "highest_NQR_line_MHz": 1.35}, "O5": {"Vzz_1e21_V_per_m2": 0.71, "asymmetry": 0.51, "isotope": "17O", "quadrupole_coupling_size_MHz": 0.439, "highest_NQR_line_MHz": 0.126}, "O6": {"Vzz_1e21_V_per_m2": 8.66, "asymmetry": 0.1, "isotope": "17O", "quadrupole_coupling_size_MHz": 5.36, "highest_NQR_line_MHz": 1.61}, "O7": {"Vzz_1e21_V_per_m2": 13.8, "asymmetry": 0.36, "isotope": "17O", "quadrupole_coupling_size_MHz": 8.55, "highest_NQR_line_MHz": 2.51}, "O8": {"Vzz_1e21_V_per_m2": 8.7, "asymmetry": 0.29, "isotope": "17O", "quadrupole_coupling_size_MHz": 5.38, "highest_NQR_line_MHz": 1.59}, "O9": {"Vzz_1e21_V_per_m2": 8.41, "asymmetry": 0.14, "isotope": "17O", "quadrupole_coupling_size_MHz": 5.21, "highest_NQR_line_MHz": 1.56}, "O10": {"Vzz_1e21_V_per_m2": 0.53, "asymmetry": 0.57, "isotope": "17O", "quadrupole_coupling_size_MHz": 0.331, "highest_NQR_line_MHz": 0.094}}}, "ground_state": {"method": "r²SCAN", "program": "dft", "energy_above_hull_meV_per_atom": 0, "magnetic_order": "none"}, "notes_on_the_results": {"notes": ["Where the asymmetry is near 1, Vzz's sign and axis say little."]}, "run_times": {"this_property": ["r²SCAN single point with electric field gradients (29 atoms, 112 k-points, 800 eV cutoff): 2.8 min on 16 vCPUs (Intel Xeon)."]}}